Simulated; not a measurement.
{"formula": "Ba2Pt3RhO12", "space_group": "R-3m", "property": "band gap", "method": {"name": "HSE06, without phonons or spin–orbit coupling", "program": "dft", "known_error": "In our tests HSE06 and r²SCAN disagreed on which magnets are half-metals, as on Co₂MnSi and Co₂FeSi, and we have no test of one spin's gap against measurement."}, "notes": ["HSE06 exaggerates a metal's splitting of the spins, and can make a half-metal of one that really has no such gap, or no moments.", "The calculation keeps the crystal's symmetry, so it could miss a gap that needs orbitals or charges to order, or atoms to pair.", "Spin–orbit coupling, which is left out, can open a gap in a partly filled 4d or 5d shell.", "An atomic sphere holds only a third to three quarters of a 4d or 5d ion's spin.", "The remaining notes are on the crystal's structure and ground state.", "Without a U, r²SCAN can turn an insulating oxide or halide with moments into a metal.", "The magnetic orders were compared without spin–orbit coupling, which is strong on Pt and Rh, and can change which is lowest.", "r²SCAN can give a metal moments that are too large, or that the real one lacks, and can choose the wrong order."], "caution": "The crystal's structure or ground state is in some doubt; see the notes after the results.", "structure": {"cell": {"a": 7.032, "c": 17.333}, "sites": [["Ba", "6c", 0, 0, 0.3707], ["Pt", "9d", 0.5, 0, 0.5], ["Rh", "3a", 0, 0, 0], ["O", "18h", 0.1391, 0.8609, 0.1967], ["O", "18h", 0.1379, 0.8621, 0.9445]], "relaxed_in": "r²SCAN", "starting_structure": "a calculated one from the Alexandria database"}, "values": {"band_gap_eV": 0.0, "gap_of_one_spin_eV": 3.88, "sizes_of_the_largest_moments_within_atomic_spheres_μB": {"Rh": 0.84, "Pt": 0.3, "O": 0.22}}, "ground_state": {"method": "r²SCAN", "program": "dft", "energy_above_hull_meV_per_atom": 65, "band_gap_eV": 0.0, "band_gap_with_spin_orbit_eV": 0.0, "magnetic_order": "ferromagnetic"}, "notes_on_the_results": {"notes": ["It is a half-metal in HSE06: the majority spin has a gap of 3.88 eV, with the Fermi level about 1.0 eV above the gap's lower edge.", "In r²SCAN it is a half-metal too.", "The remaining notes are on the crystal's structure and ground state.", "The Rh ions lie on a symmetry axis and, by a rough count from the net moment, may have their d level partly filled, and no run started from a Jahn–Teller distortion that alternates from ion to ion. So r²SCAN could have missed a gap that needs such a distortion, or an order of the orbitals or charges.", "Spin–orbit coupling takes the ground state's density of states at the Fermi level from 0.26 to 0.44 per eV per atom."]}, "run_times": {"this_property": ["HSE06 single point with band energies, 2 runs (18 atoms, 4×4×4 k-mesh, bands at 5 k-points, spin-polarised): 94 s to 1.9 min each on 16 vCPUs (AMD EPYC).", "PBEsol+U single point, 6 runs (18 atoms, 2×2×2 k-mesh, spin-polarised): 4 to 13 s each on 4 vCPUs (AMD EPYC), summing to 64 s.", "PBEsol+U search for the lowest filling of the orbitals (18 atoms, 2×2×2 k-mesh, spin-polarised, light settings): 2.7 min on 4 vCPUs (AMD EPYC).", "Together these used 70 vCPU-minutes."]}}